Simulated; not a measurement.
{"formula": "Zr9Se2", "space_group": "I4_1/amd", "property": "core-level shift in X-ray photoemission", "of": {"line": "Zr 3d", "reference": "zirconium, in space group 194"}, "method": {"name": "r²SCAN without spin–orbit coupling, with a core electron lifted to the Fermi level on one atom in a supercell of 44 atoms, and the valence electrons relaxed (ΔSCF). Our own script subtracts the reference crystal's result", "program": "VASP 6.6.1", "known_error": "In our tests on 43 lines of metals it missed the measured shifts by 0.3 eV on average, and Pd's and Pt's in intermetallics were about 0.6 too high."}, "notes": ["The sites of Zr are numbered as the structure lists them, and a value without a site is the mean over its atoms.", "A positive shift is a higher binding energy than the reference's. The initial-state part is from the level's depth in the ground state, and the screening part is positive where the hole is screened less well than in the reference. Satellites, vibrations and surfaces are left out.", "The level's depth is from the crystal's own cell, and the screening part from two runs of the supercell with the same settings, with the hole and without. There the hole's atom is a species of its own, and the others may have softer PAW files.", "The reference was calculated at its measured structure."], "values": {"binding_energy_from_the_fermi_level_eV": 178.7, "binding_energy_shift_eV": -0.1, "initial_state_part_eV": -0.08, "screening_part_eV": -0.01, "binding_energy_from_the_fermi_level_by_site_eV": {"Zr1": 178.66, "Zr2": 178.56, "Zr3": 178.79, "Zr4": 178.79, "Zr5": 178.69}, "binding_energy_shift_by_site_eV": {"Zr1": -0.14, "Zr2": -0.24, "Zr3": -0.01, "Zr4": -0.01, "Zr5": -0.11}, "initial_state_part_by_site_eV": {"Zr1": -0.03, "Zr2": -0.26, "Zr3": 0.0, "Zr4": 0.0, "Zr5": -0.09}, "screening_part_by_site_eV": {"Zr1": -0.11, "Zr2": 0.02, "Zr3": -0.01, "Zr4": -0.01, "Zr5": -0.02}, "counted_from": "the Fermi level", "reference_counted_from": "the Fermi level"}, "structure": {"origin_choice": 2, "cell": {"a": 9.983, "c": 19.574}, "sites": [["Zr", "8e", 0, 0.25, 0.0085], ["Zr", "16f", 0.171, 0, 0], ["Zr", "16h", 0, 0.0327, 0.8553], ["Zr", "16h", 0, 0.0833, 0.5677], ["Zr", "16h", 0, 0.1035, 0.2986], ["Se", "16g", 0.2739, 0.5239, 0.875]], "relaxed_in": "r²SCAN", "starting_structure": "a guess, made by putting other elements into another crystal's structure, and relaxing or resizing it with learned potentials"}, "ground_state": {"method": "r²SCAN", "program": "our DFT code", "energy_above_hull_meV_per_atom": 26, "magnetic_order": "none"}, "run_times": {"this_property": ["VASP, r²SCAN ground state with its core levels, 2 runs: 45 s (2 atoms, 5,733 k-points) and 33 min (44 atoms, 5×5×5 k-mesh) on 16 vCPUs.", "VASP, r²SCAN ΔSCF core-level binding energy from a ground state and a core-hole run, 6 runs: from 9.2 min (36 atoms, 48 k-points) to 24 min (44 atoms, 32 k-points) on 16 vCPUs, summing to 1.7 h.", "Together these used 36 vCPU-hours.", "Its runs, timed or not, include those on its reference."]}}